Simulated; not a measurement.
{"formula": "MgRuIrSi", "space_group": "F-43m", "property": "orbital make-up of the electronic states", "method": {"name": "r²SCAN, with Löwdin's projections of the states", "program": "our DFT code", "known_error": "In our tests on 61 crystals, our DFT code and VASP agreed within 0.05 eV on a centre and 1 point on a share nine times in ten, but another choice of orbitals often changes a share by 10 to 60% of itself, and typically moves a centre by 0.1 eV, or by 0.3 for an early metal's d and 0.7 for a metal's p."}, "notes": ["Our DFT code projects the states on free atoms' orbitals, made orthogonal by Löwdin's method, and our own script averages over energy, so counts and shares are approximate.", "A shell's centre is the mean energy of the middle 80% of its filled states, over all its element's atoms, and its marks are the means around their 10% and 90% points. Its count includes its share of the bonds, so a formally empty shell has one too.", "Energies are from the Fermi level, and states are counted down to −12 eV, or −17 for Si 3p. A shell may have gaps between its marks, so its centre is a mean and needn't be a level. Weight in a distant band can pull a mark far out, and the centre too.", "Densities of states are of both spins, and are converged to about 5%, except beside narrow peaks and in dips. Those at the Fermi level are averaged over about 0.1 eV, so beside a steep edge they take in its tail.", "The rest of the states lies in shells that aren't named, such as most elements' outer s, or in no orbital, as between the atoms. Most metals' empty p shells aren't projected on, so their neighbours' counts and shares take in part of that weight.", "These states are calculated without spin–orbit coupling, which would split Ir 5d."], "structure": {"cell": {"a": 5.955}, "sites": [["Mg", "4a", 0, 0, 0], ["Ru", "4c", 0.25, 0.25, 0.25], ["Ir", "4d", 0.75, 0.75, 0.75], ["Si", "4b", 0.5, 0.5, 0.5]], "relaxed_in": "r²SCAN", "starting_structure": "a calculated one from the Alexandria database"}, "values": {"filled_shells": {"Ru 4d": {"electrons_per_atom": 7.8, "centre_eV": -2.13, "lower_mark_eV": -5.1, "upper_mark_eV": -0.5}, "Ir 5d": {"electrons_per_atom": 8.3, "centre_eV": -2.98, "lower_mark_eV": -5.3, "upper_mark_eV": -0.9}, "Si 3p": {"electrons_per_atom": 2.9, "centre_eV": -4.61, "lower_mark_eV": -6.6, "upper_mark_eV": -1.6}}, "states_at_the_fermi_level_per_eV_per_atom": 0.3, "mean_states_per_eV_per_atom_in_ranges_from_the_fermi_level": {"−1.5 to 0 eV": 0.99, "−0.3 to 0 eV": 0.49, "0 to 0.3 eV": 0.22, "0 to 1.5 eV": 0.15}, "shares_at_the_fermi_level_percent": {"Ru 4d": 47, "Ir 5d": 24, "Si 3p": 12, "the rest": 17}, "states_at_the_fermi_level_per_eV_per_atom_of_its_element": {"Ru 4d": 0.57, "Ir 5d": 0.29, "Si 3p": 0.14}}, "ground_state": {"method": "r²SCAN", "program": "our DFT code", "energy_above_hull_meV_per_atom": 21, "magnetic_order": "none"}, "notes_on_the_results": {"notes": ["Within 1.5 eV of the Fermi level the density of states, per eV and atom and averaged over about 0.1 eV, is highest (1.54) at −1.20 eV. It stays above half of that from −2.28 to −0.38 eV, which reaches beyond those 1.5 eV. Within 1.5 eV of the Fermi level it is lowest (0.090) at +1.30 eV."]}, "run_times": {"this_property": ["Our DFT code, r²SCAN single point with density of states (4 atoms, 10×10×10 k-mesh, 19×19×19 k-mesh for the density of states): 14 s on 4 vCPUs (AMD EPYC)."]}}